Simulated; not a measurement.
{"formula": "Ba4GeAs4", "space_group": "P-43n", "property": "refractive index and optical absorption", "method": {"name": "r²SCAN+rVV10 by independent particles, moved to HSE06's gap, without excitons, local fields, phonons or spin–orbit coupling", "program": "dft", "known_error": "In our tests on 54 crystals with direct gaps over 1.2 eV, it missed the refractive index measured below the gap by 3% on average, while Abbe numbers were about a quarter too high, and absorption near the edge was often only half the measured."}, "notes": ["The onsets share the error of HSE06's gap. In our tests on 150 semiconductors to which it gave 1 to 4 eV, HSE06 missed the measured gap by 0.3 eV on average, and was up to about 1 eV too narrow in ionic ones.", "Coordinates of k are in the reciprocal axes of the conventional cell.", "The remaining notes are on the crystal's structure and ground state.", "The gap in r²SCAN+rVV10 is typically 20 to 30% too narrow, by our tests."], "caution": "Some of these results are doubtful; see the notes after them.", "structure": {"cell": {"a": 13.398}, "sites": [["Ba", "8e", 0.1437, 0.1437, 0.1437], ["Ba", "24i", 0.0969, 0.3563, 0.8685], ["Ge", "2a", 0, 0, 0], ["Ge", "6c", 0.25, 0.5, 0], ["As", "8e", 0.3936, 0.3936, 0.3936], ["As", "24i", 0.1053, 0.3507, 0.6145]], "relaxed_in": "r²SCAN+rVV10", "starting_structure": "a measured one from the Crystallography Open Database"}, "values": {"refractive_index_at_long_wavelengths": 2.96, "electronic_permittivity": 8.74, "refractive_index_at_589_nm": 3.63, "abbe_number": null, "onset_of_direct_absorption_at_1_per_μm_eV": 1.51, "onset_above_band_gap_eV": 0.04, "onset_of_direct_absorption_at_10_per_μm_eV": 1.84, "direct_absorption_at_589_nm_per_μm": 16, "efficiency_of_an_ideal_solar_cell_0.5_μm_thick_by_direct_absorption_percent": 30.4}, "ground_state": {"method": "r²SCAN+rVV10", "program": "dft", "energy_above_hull_meV_per_atom": 0, "magnetic_order": "none"}, "notes_on_the_results": {"notes": ["Every transition is moved up by 0.34 eV, which makes the least direct gap 1.47 eV, as in HSE06. That is also its band gap.", "The transition across r²SCAN+rVV10's least direct gap, at a point near k = (0.24, 0, 0), is weak: its Kane energy 2|p|²/m is 0.04 eV, as a mean over polarisations. That is summed over the 4 transitions within about 0.03 eV of the lowest. The first transition at that point whose mean Kane energy is 1 eV or more lies 0.60 eV higher.", "Up to 8 eV, the mean ε₂, smoothed by 0.1 eV, has peaks of 8.4 at 2.7 eV and 10 at 4.9 eV.", "Light of 589 nm lies above the direct gap, so the index there is the real part of a complex one, which we haven't tested and which can change fast with the wavelength. The index doesn't rise from 656 nm to 486, where it is 3.63 and 3.26, so it has no Abbe number.", "Sunlight (AM1.5G) offers 30.2 mA/cm² above the band gap of 1.47 eV, of which a film 500 nm thick on a mirror, with no reflection at its front, absorbs 28.3. With only the radiative loss of a perfect absorber with that gap, a film's efficiency would be 30.4%.", "Spin–orbit coupling, which is left out, narrows the band gap by 0.09 eV, and may move the onsets by as much."]}, "run_times": {"this_property": ["HSE06 single point with band energies (72 atoms, 4 k-points, bands at 2 k-points): 1.9 min on 32 vCPUs (AMD EPYC).", "r²SCAN+rVV10 single point with independent-particle optics (72 atoms, 3×3×3 k-mesh, 1,025 bands, k·p interpolation between the k-points): 6.3 min on 16 vCPUs (AMD EPYC).", "r²SCAN+rVV10 single point with independent-particle optics (72 atoms, 3×3×3 k-mesh, 1 k-point for the optics, 276 empty bands): 20 s on one H100 GPU.", "Together these used 2.7 vCPU-hours and 20 s of an H100."]}}